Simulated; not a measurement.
{"formula": "MgMn4Si8O22", "space_group": "P1", "property": "band gap and magnetic moments under pressure", "method": {"name": "r²SCAN+U (U = 1.7 eV on Mn), from cells of slightly less and more volume with the shape and atoms relaxed, at 0 K", "program": "dft", "known_error": "In our tests of r²SCAN on nine mostly stiff crystals without moments, the gap's dE/d ln V was on average 1.0 eV from the measured one and its dE/dP 7 meV per GPa, though a soft crystal's error per GPa can be many times that, and those tests say nothing of a magnet's slopes."}, "notes": ["The remaining notes are on the crystal's structure and ground state.", "In our tests on oxides, the gap in r²SCAN with a U missed measured ones by 0.5 eV on average, and was about as often too wide as too narrow.", "r²SCAN+U can choose the wrong magnetic order, or give one to a crystal that really has none."], "structure": {"cell": {"a": 7.047, "b": 7.551, "c": 8.58, "alpha": 98.99, "beta": 103.59, "gamma": 107.59}, "sites": [["Mg", "1a", -0.0048, -0.0007, -0.0007], ["Mn", "1a", 0.2573, 0.167, 0.793], ["Mn", "1a", 0.4735, 0.4316, 0.5692], ["Mn", "1a", 0.7245, 0.1813, 0.7913], ["Mn", "1a", 0.9618, 0.4318, 0.5768], ["Si", "1a", 0.0876, 0.6024, 0.9682], ["Si", "1a", 0.1288, 0.0165, 0.4101], ["Si", "1a", 0.366, 0.4231, 0.161], ["Si", "1a", 0.3732, 0.787, 0.7969], ["Si", "1a", 0.556, 0.0219, 0.3974], ["Si", "1a", 0.6512, 0.591, 0.9632], ["Si", "1a", 0.8205, 0.8229, 0.5787], ["Si", "1a", 0.835, 0.1827, 0.2156], ["O", "1a", 0.2233, 0.5576, 0.124], ["O", "1a", 0.2212, 0.7894, 0.9165], ["O", "1a", 0.2212, 0.2148, 0.554], ["O", "1a", 0.257, 0.2157, 0.0308], ["O", "1a", 0.2597, 0.5967, 0.6449], ["O", "1a", 0.3069, 0.958, 0.3544], ["O", "1a", 0.4038, 0.3995, 0.3452], ["O", "1a", 0.4273, 0.9888, 0.7493], ["O", "1a", 0.5505, 0.4069, 0.8042], ["O", "1a", 0.5827, 0.5351, 0.1197], ["O", "1a", 0.589, 0.7679, 0.9081], ["O", "1a", 0.6127, 0.0499, 0.2297], ["O", "1a", 0.6189, 0.8522, 0.4647], ["O", "1a", 0.6853, 0.2201, 0.5437], ["O", "1a", 0.754, 0.6084, 0.6066], ["O", "1a", 0.8321, 0.1887, 0.0309], ["O", "1a", 0.9074, 0.6808, 0.0131], ["O", "1a", 0.9218, 0.9859, 0.7533], ["O", "1a", 0.9323, 0.3803, 0.3535], ["O", "1a", 0.9821, 0.0429, 0.2439], ["O", "1a", 0.9929, 0.422, 0.8078], ["O", "1a", 0.9953, 0.8504, 0.4804]], "relaxed_in": "r²SCAN+U (U = 1.7 eV on Mn)", "starting_structure": "a calculated one from the Materials Project"}, "values": {"gap_slope_with_pressure_meV_per_GPa": -38.8, "gap_slope_with_log_volume_eV": 2.94, "least_direct_gap_slope_with_log_volume_eV": 2.89, "log_moment_slope_with_log_volume": 0.09, "hydrostatic_bulk_modulus_GPa": 75.7}, "ground_state": {"method": "r²SCAN+U", "program": "dft", "energy_above_hull_meV_per_atom": 56, "band_gap_eV": 0.8, "magnetic_order": "antiferromagnetic"}, "notes_on_the_results": {"notes": ["With 2% less and more volume (steps of 0.02 in ln V), and the shape and atoms relaxed, in the same magnetic order, the pressure changes by +1.59 and −1.44 GPa, which is a bulk modulus of 75.7 GPa. Each 1% of volume changes a by 0.31%, b by 0.50% and c by 0.19%, and the angles too.", "The r²SCAN+U gap changes by −58 meV when squeezed and by +59 meV when stretched, so dE/d ln V is 2.94 eV and dE/dP is −38.8 meV per GPa.", "The least direct gap changes by −56 meV when squeezed and by +59 meV when stretched, so its dE/d ln V is 2.89 eV and its dE/dP is −38.2 meV per GPa.", "The integral of the spin density's size, which is 0.52 μB per atom, changes by −0.19% when squeezed and by +0.17% when stretched, so d ln m/d ln V is 0.09."]}, "run_times": {"this_property": ["r²SCAN+U relaxation in a fixed cell, 11 runs (70 atoms, 60 k-points, spin-polarised): from 13 min (7 steps) to 30 min (9 steps) on 16 vCPUs (Intel Xeon), summing to 3.5 h.", "r²SCAN+U single point with band energies, 3 runs (70 atoms, 60 k-points, spin-polarised): from 6.5 min (bands at 52 k-points) to 11 min (bands at 46 k-points) on 16 vCPUs (Intel Xeon), summing to 25 min.", "Together these used 63 vCPU-hours."]}}